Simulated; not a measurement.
{"film": "amorphous In–Ga oxide (In:Ga = 2:1)", "defect": "an oxygen vacancy", "method": "Plane-wave PAW DFT in VASP 6.6.1, with the potentials In_d, Ga_d_GW, Zn, O and H, at 450 eV, in a periodic amorphous cell of about 72 metal atoms, made self-consistent at the one k-point (¼, ¼, ¼). Each run begins with a rough one in PBEsol, which in a charged cell gives a BRMIX warning, as it starts from neutral atoms. Every run is a single point at a structure that r²SCAN relaxed in our DFT code, in a cell that a learned potential had quenched. A defect's structure is a minimum from a search about one site. It needn't be the lowest there, nor its charge the stable one. The cell has one defect for about 100 O, and a uniform background cancels any charge. Its O are matched to the perfect film's by the least movement, which also names any vacant site, and a distance from the defect is from the nearest of that site and its H. The O K edge is the absorption of X-rays by one O's 1s electron, in the dipole approximation, as the mean of three polarisations. The cell is made self-consistent, without spin, with a whole 1s electron or half of one taken from that O and from the cell, in the meta-GGA r²SCAN or LAK. With that density held, the empty levels are found at four special k-points. A line's energy is its level, plus the cost in total energy of the whole hole in the same functional, plus one constant for each method, which puts crystalline ZnO's highest peak at 537.6 eV, the median of seven published spectra, which span 1.1 eV. Lines are Gaussians, 1 eV wide at half height, and there are no vibrations or excitations of a second electron. Everything is for 528 to 548 eV. The edge is where the cross-section first reaches 0.25 Mb, the mean energy is weighted by it, and a peak is a maximum that stands out by 3% of the highest. An initial-state shift is the depth of r²SCAN's 1s level with no hole, less the mean in the perfect cell. For that, the levels of the half of the atoms that lie furthest from the defect are aligned with the perfect cell's. The O is the hydroxyl's, or at a vacancy the one within 4 Å whose level the vacancy changes most, up or down. It's compared with the O at the same site of the perfect film. A film's spectrum would be the mean over all its O. The initial-state shifts aren't corrected for the charged defect's periodic images or background. In, Ga and Zn count as bonded to O within 2.65, 2.35 and 2.5 Å, and to H within 2.45, 2.2 and 2.25, and H to O within 1.3.", "film's_making": "The film is modelled by 8 cubic, periodic and stoichiometric cells of 180 atoms, with no surface and no hydrogen of their own. A learned potential cooled each from a melt, at 10 K/ps from 1,900 to 700 K, at no pressure. r²SCAN relaxed the cells to zero pressure, though a cube keeps a shear stress of about 1 GPa, and aged them: it put a vacancy (neutral, and +2) or a proton at each O, or a hydride beside each metal atom, relaxed, undid that and relaxed again, and kept any form that was over 0.04 eV lower with no O–O or metal–metal bond. A wider search can still find lower ones. A sputtered or ALD film isn't made so, and its structure may differ.", "known_errors": "At three sites in r²SCAN with a whole hole, a 3×3×3 mesh in place of the four k-points changed the cross-section by 1% on average, and moved the edge and peaks by at most 0.1 eV, though a faint peak can come or go. No larger cell was tried, and no second code has repeated a spectrum.", "lab_check": "Six measured peaks of crystalline β-Ga₂O₃, In₂O₃ and Mg(OH)₂ were compared with our nearest ones. On the scale that we had fixed beforehand, from the highest peaks of ZnO and MgO, r²SCAN's with a whole hole were 1.0 eV off on average, or 30% of the peaks' spacing, which misses our bar of 15%. That matched different peaks of MgO, so after seeing the spectra we set the scale here on ZnO alone. On it the miss is 0.5 eV (15%) with a whole hole in either functional, which is no fresh test. Half a hole does as well on the oxides, but gives no separate first peak in the hydroxide. The heights weren't checked, and we found no measured spectrum of a film like these or of a defect.", "series": "O K edges: oxygen vacancies in amorphous In–Ga oxide (In:Ga = 2:1)", "cell": {"name": "cell 8, site 142", "atoms_with_no_defect": "In48 Ga24 O108", "side_Å": 13.11, "film's_density_g/cm³": 6.44}, "charge": "+2", "metals_about_the_vacant_site_in_the_perfect_film": "In2Ga", "atoms_within_4_Å_of_the_defect_or_described_below,_by_their_numbers_in_this_cell,_xyz_in_Å": "the vacant site: 0.00 0.00 0.00; O 93: -1.57 1.31 -0.88; O 165: 1.90 -1.67 -0.53; Ga 67: 1.32 -1.81 1.32; In 39: 0.42 2.09 -1.57; In 20: -2.39 -0.67 -1.23; O 103: 0.63 -0.79 2.65; O 115: -0.98 -1.26 -2.63; O 144: 0.89 2.47 1.61; O 95: 1.33 0.58 -2.77; In 42: 1.07 -1.53 -2.62; O 92: -0.05 -3.09 1.17; O 138: -2.11 -2.56 -0.13; O 149: 2.46 2.15 -0.76; In 23: -1.26 2.92 1.07; Ga 66: 2.64 1.88 1.25; O 82: -2.56 -0.91 2.25; In 6: 0.56 1.29 3.43; Ga 71: -1.91 -2.64 1.92; O 106: -1.49 1.89 2.96; O 162: 3.73 0.40 0.81; O 108: -0.29 3.82 -0.54", "about_this_form": ["The film doesn't go back once this defect is undone, so its changes include a lasting rearrangement."], "O": "atom 82", "is": "the most changed O within 4 Å", "neighbours_(and_how_many_O_each_metal_has)": "Ga at 1.88 Å (5 O), In at 2.07 Å (5 O), In at 2.22 Å (6 O)", "from_the_defect_Å": 3.53, "in_the_perfect_film": "Ga at 1.89 Å (5 O), In at 2.11 Å (5 O), In at 2.27 Å (6 O), In at 2.40 Å (6 O)", "moved_from_there_Å": 0.54, "initial-state_shift_in_r²SCAN_eV": -0.13, "of_which_the_change_from_the_perfect_film_eV": -0.43, "absorption_in_the_perfect_film": {"cross-section_in_Mb_at_every_0.5_eV_from_528_eV": {"r²SCAN, whole hole": "0.00 0.00 0.00 0.00 0.00 0.01 0.03 0.12 0.29 0.56 0.81 0.90 0.95 1.01 1.01 0.82 0.66 0.71 0.76 0.66 0.60 0.63 0.63 0.57 0.51 0.47 0.46 0.46 0.45 0.44 0.43 0.44 0.44 0.40 0.37 0.33 0.33 0.35 0.34 0.32 0.31", "r²SCAN, half a hole": "0.00 0.00 0.00 0.00 0.01 0.02 0.07 0.18 0.34 0.57 0.78 0.86 0.91 0.96 1.01 0.93 0.88 0.97 0.94 0.82 0.81 0.83 0.77 0.67 0.61 0.58 0.58 0.58 0.57 0.55 0.53 0.53 0.52 0.49 0.44 0.41 0.42 0.41 0.37 0.34 0.35", "LAK, whole hole": "0.00 0.00 0.00 0.00 0.00 0.01 0.04 0.13 0.30 0.57 0.79 0.88 0.94 1.01 1.00 0.78 0.63 0.68 0.72 0.63 0.57 0.60 0.61 0.56 0.48 0.45 0.45 0.45 0.44 0.43 0.43 0.44 0.43 0.39 0.35 0.33 0.33 0.34 0.33 0.31 0.31"}, "peaks_in_eV_(and_Mb)": {"r²SCAN, whole hole": "534.8 (1.03), 536.9 (0.77), 538.8 (0.64)", "r²SCAN, half a hole": "534.9 (1.01), 536.7 (0.98)", "LAK, whole hole": "534.7 (1.02), 536.9 (0.73), 538.8 (0.62)"}, "edge_eV": {"r²SCAN, whole hole": 531.91, "r²SCAN, half a hole": 531.76, "LAK, whole hole": 531.88}, "mean_energy_eV": {"r²SCAN, whole hole": 538.5, "r²SCAN, half a hole": 538.7, "LAK, whole hole": 538.48}}, "absorption_with_the_defect": {"cross-section_in_Mb_at_every_0.5_eV_from_528_eV": {"r²SCAN, whole hole": "0.00 0.00 0.00 0.00 0.01 0.03 0.09 0.25 0.50 0.75 0.93 1.04 1.05 0.85 0.65 0.55 0.54 0.61 0.61 0.53 0.53 0.60 0.66 0.60 0.52 0.50 0.50 0.51 0.50 0.45 0.39 0.37 0.33 0.32 0.31 0.32 0.37 0.44 0.43 0.39 0.36", "r²SCAN, half a hole": "0.00 0.00 0.00 0.01 0.02 0.06 0.15 0.29 0.47 0.66 0.83 1.01 1.13 1.06 0.86 0.69 0.72 0.76 0.69 0.62 0.67 0.77 0.77 0.69 0.64 0.63 0.63 0.65 0.62 0.52 0.47 0.43 0.40 0.38 0.36 0.39 0.47 0.49 0.46 0.42 0.40", "LAK, whole hole": "0.00 0.00 0.00 0.00 0.01 0.03 0.11 0.27 0.53 0.77 0.94 1.04 1.00 0.81 0.63 0.54 0.52 0.59 0.59 0.51 0.50 0.58 0.64 0.58 0.51 0.48 0.48 0.47 0.47 0.44 0.40 0.37 0.33 0.31 0.31 0.32 0.37 0.43 0.43 0.39 0.35"}, "peaks_in_eV_(and_Mb)": {"r²SCAN, whole hole": "533.8 (1.07), 536.7 (0.63), 539.0 (0.66), 546.7 (0.44)", "r²SCAN, half a hole": "534.0 (1.13), 536.4 (0.76), 538.7 (0.78), 546.4 (0.49)", "LAK, whole hole": "533.6 (1.05), 536.7 (0.60), 539.0 (0.64), 546.7 (0.44)"}, "edge_eV": {"r²SCAN, whole hole": 531.51, "r²SCAN, half a hole": 531.38, "LAK, whole hole": 531.44}, "mean_energy_eV": {"r²SCAN, whole hole": 538.44, "r²SCAN, half a hole": 538.59, "LAK, whole hole": 538.4}}, "change_from_the_perfect_film_eV": {"edge": {"r²SCAN, whole hole": -0.4, "r²SCAN, half a hole": -0.38, "LAK, whole hole": -0.43}, "mean energy": {"r²SCAN, whole hole": -0.06, "r²SCAN, half a hole": -0.12, "LAK, whole hole": -0.08}}, "run_times": ["r²SCAN ground state, with core levels and field gradients, in VASP, 2 runs (179 to 180 atoms): 670 to 840 s each on 16 vCPUs (AMD EPYC, Intel Xeon).", "r²SCAN single point with a core hole, and its absorption at that density, in VASP, 2 runs (179 to 180 atoms): 1,884 to 3,084 s each on 16 vCPUs (AMD EPYC).", "r²SCAN single point with half a core hole, and its absorption at that density, in VASP, 2 runs (179 to 180 atoms): 1,808 to 3,033 s each on 16 vCPUs (AMD EPYC, Intel Xeon).", "LAK single point with a core hole, and its absorption at that density, in VASP, 2 runs (179 to 180 atoms): 3,574 to 3,838 s each on 16 vCPUs (AMD EPYC).", "LAK ground state, with core levels and field gradients, in VASP, 2 runs (179 to 180 atoms): 780 to 903 s each on 16 vCPUs (AMD EPYC, Intel Xeon)."]}